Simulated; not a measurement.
{"material": "amorphous SiO₂/largely crystalline HfO₂ with an oxide layer of 75% Gd and 25% Lu", "family": "dipole layers between amorphous silica and largely crystalline hafnia", "design": {"dopant": "Gd", "codopant": "Lu", "share": 25}, "added_cations_1e14_per_cm2": {"Gd": 5.44, "Lu": 1.81}, "method": "Learned potentials made this structure. NEP89 quenched the two films, and PET-MAD relaxed them, and then, with every mass set to 25 u, melted the middle of the stack at 5000 K, held it at 3200 K for 4.5 ps, cooled it to 1400 K in 9 ps and then to 100 K, and relaxed it. r²SCAN in VASP at 420 eV (PAW, Γ point, dipole correction) then relaxed it for up to 12 steps, towards 0.12 eV/Å. Atoms tagged 0 stayed where the potentials put them, and those tagged 2 moved as one body. A threshold shift is the vacuum step of a blank, which is the same stack with a layer of HfO₂, less this stack's. The learned potential is poor for open 4f shells, so it melted Y in place of Gd, and only the DFT relaxation tells the two apart. There Gd is trivalent, with its 4f electrons held in the core, so their levels are left out of the gap. Our DFT code has no PAW file of Eu, Gd or Yb with 4f in the core, so VASP calculated these cells. The undoped ones are our DFT code's.", "check_against_measurements": "This method missed its check: for six elements, differences between mean shifts were 0.32 V off, where 0.25 was allowed and predicting no change gives 0.44. That supports a large change's direction, and not its size. The other quantities are unchecked. Measured with Gd alone, in other stacks: about −0.35 V from a cap of unknown dose, though +0.11 V without the gate's silicon overlayer (Caraveo-Frescas et al., Applied Physics Letters, 2012). No measured shift was compared for Lu.", "limits": "There is no silicon channel, gate metal or fixed charge, and the layer was put at the interface by hand. The potentials have no explicit long-range electrostatics. PET-MAD's energies favour large dipoles more than r²SCAN's do, so it probably exaggerates differences between layers. The slab's free faces can set its gap. The melt's height is fixed by an assumed volume for each oxide, which the added thickness mostly repeats.", "note": "This is one small glass. Its step scatters from glass to glass by 0.6 to 1.2 V, depending on the layer, so only the mean of many is a prediction. A state's shares are of its weight inside VASP's PAW spheres, and another division would give other shares.", "zero_of_the_shifts": "The blank only adds HfO₂ to HfO₂, which should shift nothing, yet its vacuum step lies 0.26 ± 0.05 V from that of the stack with no layer, for an unknown cause. So the zero of these shifts is unsure by about that much, and those from the blank were mostly more negative than the measured ones.", "threshold_shift_of_all_cells_V": {"mean": -0.464, "standard_error": 0.085, "cells": 128, "mean_from_the_stack_with_no_layer": -0.2}, "r2SCAN": {"vacuum_step_hafnia_less_silica_eV": -1.227, "slab_gap_eV": 4.123, "highest_filled_state_shares": {"O": 0.89, "Si": 0.0, "Hf": 0.01, "Gd": 0.05, "Lu": 0.05}, "lowest_empty_state_shares": {"O": 0.15, "Si": 0.0, "Hf": 0.66, "Gd": 0.19, "Lu": 0.0}, "threshold_shift_V": -0.597, "largest_force_left_eV_per_angstrom": 0.109, "dopants": {"Gd": {"effective_coordination_number": 5.69, "oxygen_bond_angstrom": 2.304, "share_of_its_oxygens_on_Si": 0.28, "share_of_its_oxygens_on_Hf": 0.76}, "Lu": {"effective_coordination_number": 5.23, "oxygen_bond_angstrom": 2.152, "share_of_its_oxygens_on_Si": 0.27, "share_of_its_oxygens_on_Hf": 0.64}}, "Si_O_Si_bridges": 43, "oxygens_on_one_Si": 10, "O_O_bonds": 0}, "structure_from_the_learned_potentials": {"cell_angstrom": [10.5, 10.5, 29.0], "elements": "O Si O O O O O O Si Si O O O Si O O O Si O O Si O O O Si Si O Si Si Si Si O O O O O O Si Si O Si O Si O O O O O Si Si O O O Si O O O Si O O Si O Si O O Si Si O O O O O Hf O O O Hf O O O O O O O O O Hf O Hf O O O O O O O Hf O O O O O Hf O Hf O O O Hf O Hf Hf Hf O O O Hf O Hf Hf O O O Hf Hf O Hf O Hf O O Hf O O O Hf O Hf Hf Hf O Hf O O O O O Gd Lu O O Gd Gd O O O O Lu Gd Gd O O Gd O", "tags": "11000011000111110101000110110001100010001001010111000100100101010110100021211122221122221212212211122111121222221212111121122122212211111212211111111111111111111111", "positions_angstrom": [[0.831, 1.923, 12.918], [0.669, 1.242, 9.445], [7.84, 9.416, 5.805], [8.157, 5.403, 7.594], [1.144, 0.239, 6.051], [3.814, 4.537, 5.792], [6.139, 8.872, 10.66], [6.794, 0.826, 9.809], [5.002, 1.686, 6.327], [2.759, 5.348, 6.754], [5.724, 2.92, 5.581], [3.32, 2.197, 11.461], [4.29, 0.073, 9.959], [3.145, 0.625, 11.014], [7.365, 4.653, 11.52], [6.307, 6.795, 12.375], [7.448, 3.324, 9.102], [8.932, 5.055, 11.407], [1.737, 1.59, 8.173], [0.449, 3.163, 15.16], [8.158, 5.497, 5.966], [0.932, 2.723, 5.853], [3.029, 6.828, 6.173], [9.353, 5.064, 9.864], [9.666, 8.111, 11.933], [9.995, 9.21, 8.857], [9.719, 8.626, 10.372], [10.014, 2.436, 12.142], [6.322, 9.556, 6.371], [4.019, 7.942, 6.789], [8.679, 4.283, 8.644], [5.457, 5.753, 10.061], [3.987, 7.553, 11.631], [1.177, 5.092, 6.653], [6.14, 9.698, 7.988], [0.122, 8.522, 5.808], [8.676, 1.86, 12.948], [4.744, 5.787, 8.651], [5.435, 4.437, 6.036], [9.903, 0.354, 8.906], [5.925, 5.407, 11.554], [5.652, 0.36, 5.71], [0.051, 3.935, 6.431], [4.82, 4.461, 12.278], [9.838, 3.474, 7.826], [5.37, 2.949, 10.323], [8.956, 8.503, 7.844], [1.684, 0.382, 10.374], [1.036, 1.739, 14.536], [6.275, 2.242, 9.213], [4.578, 7.365, 8.225], [5.369, 8.294, 5.957], [9.338, 4.465, 5.477], [5.402, 8.205, 11.989], [8.583, 6.984, 5.566], [2.973, 9.179, 6.698], [10.369, 2.217, 10.527], [1.333, 9.26, 6.655], [5.412, 1.902, 7.872], [0.231, 0.39, 14.949], [9.041, 8.372, 6.222], [3.169, 10.381, 12.433], [1.845, 1.586, 6.554], [5.331, 9.093, 13.32], [5.596, 4.886, 7.598], [4.742, 2.885, 11.802], [5.812, 10.038, 9.574], [3.397, 1.702, 6.144], [8.564, 8.69, 13.011], [3.217, 5.222, 8.337], [0.969, 8.95, 8.212], [6.674, 5.241, 5.337], [6.691, 7.842, 23.237], [4.4, 9.404, 19.944], [0.147, 6.103, 23.61], [1.581, 6.18, 19.388], [0.785, 1.054, 19.578], [9.72, 2.8, 19.87], [2.589, 9.599, 23.657], [5.394, 9.59, 23.606], [2.908, 4.344, 21.833], [0.188, 4.355, 21.647], [2.064, 0.878, 17.975], [4.516, 0.074, 16.722], [2.59, 6.093, 23.651], [8.164, 0.845, 21.846], [6.69, 0.842, 23.233], [7.836, 9.595, 23.663], [8.415, 6.401, 18.421], [0.194, 0.846, 21.65], [0.594, 8.187, 12.619], [0.14, 2.606, 23.601], [2.914, 0.844, 21.842], [9.614, 9.52, 19.982], [5.444, 7.836, 21.648], [8.166, 7.849, 21.852], [8.99, 2.852, 17.831], [4.637, 8.043, 17.752], [0.509, 3.837, 17.725], [5.437, 4.341, 21.641], [2.584, 2.598, 23.652], [4.244, 6.215, 19.932], [5.561, 7.689, 19.56], [6.703, 5.888, 19.244], [6.089, 1.632, 17.161], [0.196, 7.86, 21.657], [9.841, 0.972, 18.059], [8.16, 4.35, 21.84], [4.028, 6.093, 22.124], [7.831, 2.595, 23.652], [9.278, 6.099, 22.136], [1.44, 4.347, 23.23], [0.011, 4.956, 15.894], [5.443, 0.838, 21.645], [8.844, 4.916, 17.15], [5.393, 6.086, 23.602], [6.933, 2.831, 14.394], [7.125, 2.997, 18.445], [3.318, 9.823, 18.29], [7.854, 6.662, 14.089], [5.389, 2.594, 23.599], [6.565, 0.367, 15.115], [4.65, 2.128, 18.447], [1.446, 7.849, 23.24], [1.44, 0.848, 23.235], [1.73, 9.754, 19.905], [4.029, 9.594, 22.129], [7.836, 6.092, 23.661], [9.274, 2.599, 22.127], [9.918, 7.831, 17.988], [0.146, 9.607, 23.621], [4.024, 2.595, 22.122], [1.926, 2.728, 19.882], [9.665, 6.546, 14.949], [7.445, 4.702, 14.242], [8.79, 9.698, 18.096], [7.036, 0.067, 17.929], [6.686, 4.343, 23.229], [0.789, 4.326, 19.686], [9.282, 9.599, 22.141], [2.914, 7.847, 21.845], [0.685, 8.042, 19.587], [6.772, 7.297, 15.483], [9.541, 6.013, 19.985], [3.815, 4.507, 17.708], [2.6, 1.711, 14.984], [5.523, 2.054, 12.964], [8.627, 0.001, 14.331], [2.605, 8.436, 12.903], [7.307, 8.166, 18.414], [1.51, 6.157, 16.156], [2.986, 2.626, 17.067], [0.695, 8.396, 15.8], [2.597, 8.841, 14.918], [1.918, 8.443, 17.782], [8.875, 9.302, 16.135], [9.11, 6.538, 12.009], [6.214, 9.025, 16.473], [5.34, 4.176, 19.25], [4.365, 0.38, 14.349], [5.345, 2.744, 15.616], [8.055, 2.299, 16.051], [3.042, 6.449, 17.722], [9.853, 4.063, 12.259]]}, "structure_after_r2SCAN": {"cell_angstrom": [10.5, 10.5, 29.0], "elements": "O Si O O O O O O Si Si O O O Si O O O Si O O Si O O O Si Si O Si Si Si Si O O O O O O Si Si O Si O Si O O O O O Si Si O O O Si O O O Si O O Si O Si O O Si Si O O O O O Hf O O O Hf O O O O O O O O O Hf O Hf O O O O O O O Hf O O O O O Hf O Hf O O O Hf O Hf Hf Hf O O O Hf O Hf Hf O O O Hf Hf O Hf O Hf O O Hf O O O Hf O Hf Hf Hf O Hf O O O O O Gd Lu O O Gd Gd O O O O Lu Gd Gd O O Gd O", "tags": "11000011000111110101000110110001100010001001010111000100100101010110100021211122221122221212212211122111121222221212111121122122212211111212211111111111111111111111", "positions_angstrom": [[0.848, 1.856, 12.769], [0.674, 1.251, 9.416], [7.84, 9.416, 5.805], [8.157, 5.403, 7.594], [1.144, 0.239, 6.051], [3.814, 4.537, 5.792], [6.184, 8.904, 10.636], [6.785, 0.854, 9.822], [5.002, 1.686, 6.327], [2.759, 5.348, 6.754], [5.724, 2.92, 5.581], [3.34, 2.205, 11.442], [4.288, 0.096, 9.869], [3.169, 0.642, 10.948], [7.45, 4.658, 11.455], [6.435, 6.796, 12.327], [7.448, 3.324, 9.102], [9.016, 5.085, 11.37], [1.737, 1.59, 8.173], [0.517, 3.192, 14.93], [8.158, 5.497, 5.966], [0.932, 2.723, 5.853], [3.029, 6.828, 6.173], [9.4, 5.088, 9.821], [9.74, 8.126, 11.921], [9.995, 9.21, 8.857], [9.793, 8.627, 10.369], [10.078, 2.507, 12.028], [6.322, 9.556, 6.371], [4.019, 7.942, 6.789], [8.679, 4.283, 8.644], [5.494, 5.759, 10.043], [4.116, 7.539, 11.629], [1.177, 5.092, 6.653], [6.14, 9.698, 7.988], [0.122, 8.522, 5.808], [8.697, 1.995, 12.774], [4.744, 5.787, 8.651], [5.435, 4.437, 6.036], [9.903, 0.354, 8.906], [6.007, 5.415, 11.519], [5.652, 0.36, 5.71], [0.051, 3.935, 6.431], [4.896, 4.478, 12.257], [9.838, 3.474, 7.826], [5.32, 3.01, 10.239], [8.956, 8.503, 7.844], [1.683, 0.401, 10.364], [1.172, 1.772, 14.381], [6.269, 2.259, 9.2], [4.578, 7.365, 8.225], [5.369, 8.294, 5.957], [9.338, 4.465, 5.477], [5.53, 8.203, 11.981], [8.583, 6.984, 5.566], [2.973, 9.179, 6.698], [10.396, 2.297, 10.421], [1.333, 9.26, 6.655], [5.412, 1.902, 7.872], [0.434, 0.401, 14.856], [9.041, 8.372, 6.222], [3.293, 10.325, 12.314], [1.845, 1.586, 6.554], [5.544, 9.063, 13.331], [5.596, 4.886, 7.598], [4.769, 2.91, 11.744], [5.82, 10.059, 9.558], [3.397, 1.702, 6.144], [8.586, 8.699, 12.926], [3.217, 5.222, 8.337], [0.969, 8.95, 8.212], [6.674, 5.241, 5.337], [7.085, 8.012, 22.927], [4.742, 9.563, 19.674], [0.541, 6.274, 23.3], [1.911, 6.326, 19.042], [1.103, 1.182, 19.27], [10.062, 2.983, 19.552], [2.983, 9.77, 23.348], [5.788, 9.761, 23.297], [3.302, 4.514, 21.524], [0.582, 4.525, 21.337], [2.356, 0.988, 17.7], [4.792, 0.211, 16.534], [2.984, 6.264, 23.342], [8.557, 1.015, 21.536], [7.083, 1.013, 22.924], [8.229, 9.766, 23.353], [8.723, 6.579, 18.114], [0.588, 1.016, 21.34], [0.644, 8.286, 12.67], [0.533, 2.777, 23.291], [3.307, 1.015, 21.532], [9.977, 9.701, 19.699], [5.838, 8.007, 21.339], [8.56, 8.019, 21.543], [9.279, 2.98, 17.546], [4.95, 8.228, 17.494], [0.873, 3.983, 17.397], [5.831, 4.511, 21.331], [2.977, 2.769, 23.342], [4.59, 6.382, 19.67], [5.881, 7.847, 19.28], [7.043, 6.06, 18.933], [6.358, 1.759, 16.985], [0.59, 8.031, 21.348], [10.126, 1.107, 17.778], [8.554, 4.521, 21.53], [4.422, 6.264, 21.814], [8.224, 2.766, 23.342], [9.672, 6.269, 21.827], [1.834, 4.518, 22.92], [0.291, 5.04, 15.631], [5.837, 1.008, 21.336], [9.176, 5.019, 16.938], [5.786, 6.257, 23.292], [7.067, 2.88, 14.212], [7.445, 3.107, 18.196], [3.605, 9.943, 18.057], [7.971, 6.7, 14.052], [5.782, 2.764, 23.289], [6.774, 0.526, 14.908], [4.935, 2.272, 18.263], [1.84, 8.019, 22.93], [1.834, 1.018, 22.925], [2.065, 9.891, 19.639], [4.423, 9.765, 21.819], [8.229, 6.262, 23.351], [9.667, 2.77, 21.817], [10.208, 8.035, 17.69], [0.539, 9.777, 23.311], [4.418, 2.765, 21.813], [2.243, 2.877, 19.534], [9.81, 6.61, 14.804], [7.57, 4.762, 14.105], [9.046, 9.869, 17.886], [7.287, 0.201, 17.732], [7.08, 4.514, 22.919], [1.129, 4.474, 19.361], [9.676, 9.77, 21.831], [3.308, 8.017, 21.535], [1.014, 8.176, 19.278], [7.011, 7.269, 15.56], [9.882, 6.231, 19.663], [4.137, 4.677, 17.428], [2.748, 1.828, 14.737], [5.624, 2.065, 12.825], [8.797, 0.101, 14.114], [2.694, 8.427, 12.809], [7.633, 8.346, 18.248], [1.771, 6.275, 15.766], [3.3, 2.781, 16.812], [0.839, 8.52, 15.574], [2.839, 8.956, 14.762], [2.189, 8.586, 17.525], [8.911, 9.402, 15.936], [9.228, 6.556, 11.972], [6.538, 9.173, 16.25], [5.667, 4.347, 18.978], [4.498, 0.4, 14.228], [5.505, 2.836, 15.463], [8.254, 2.41, 15.816], [3.364, 6.622, 17.307], [10.005, 4.131, 12.194]]}, "run_times": ["melt and quench of 2 cells with the learned potential PET-MAD, 64 runs (164 atoms): 1,991 to 5,593 s each on 4 vCPUs (AMD EPYC, Intel Xeon).", "r²SCAN relaxation in VASP, 128 runs (164 atoms): 2,190 to 6,919 s each on 16 vCPUs (AMD EPYC, Intel Xeon).", "a step, with no result as it stopped with an error, 8 runs: 3,705 to 4,633 s each on 16 vCPUs (AMD EPYC, Intel Xeon)."]}